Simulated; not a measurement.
{"formula": "KPu(PO4)2", "space_group": "C2/m", "property": "relaxed structure and formation energy", "method": {"name": "r²SCAN+U (U = 1 eV on Pu)", "program": "dft", "known_error": "On 18 oxides and halides of Np and Pu in our tests, each left out of the fit of its elements' energies, it missed measured formation enthalpies by 0.04 eV per atom on average, but, partly against estimated enthalpies, it put some halides 0.05 to 0.27 too low."}, "notes": ["A learned potential took the relaxation's first steps, and DFT finished it. No distortion of lower symmetry was looked for, except any that an order of spins or orbitals brings, so the crystal may be unstable against one.", "The values with spin–orbit coupling rest on a further run, with no atom moved and the spins started along c. All the others leave it out.", "The hull is built from a list of measured and predicted phases of these elements, in the same method. Most of those were relaxed by a learned potential and then loosely by DFT, which in a few left the potential's cell as it was.", "The energies of the metals with a U, and of O₂, F₂ and Cl₂, each have a shift that is fitted to measured formation enthalpies.", "The density takes Pu's mass number as 244.", "A label such as O1 counts that element's sites, in the structure's order.", "The formation energy is relative to bcc K, Pu's fitted energy, black P (measured enthalpies usually start from red P or else from white P, which lies higher) and O₂'s fitted energy.", "Our list of phases has no other structure of this formula, so none was compared.", "The moments on plutonium are the spins alone, without the orbital moment, which opposes the spin and is usually as large or larger. The real moments on plutonium, and their order, may be quite different, or they may vanish.", "Plutonium has no stable isotope, so this crystal is radioactive.", "The formation energy isn't corrected for spin–orbit coupling.", "In our tests on NpO₂ and PuO₂, the gap in r²SCAN+U was 0.9 to 1.4 eV too narrow (against the measured gaps in McCleskey et al., J. Appl. Phys. 113, 013515, 2013).", "r²SCAN+U can choose the wrong magnetic order, or give one to a crystal that really has none."], "caution": "Some of these results are doubtful; see the notes after them.", "values": {"formation_energy_eV_per_atom": -2.651, "energy_above_hull_meV_per_atom": 67, "band_gap_eV": 1.1, "gap_is_direct": true, "least_direct_gap_eV": 1.1, "density_g_per_cm3": 4.12, "volume_Å3_per_atom": 15.89, "magnetic_order": "ferromagnetic", "kind_of_order_is_decided_in_this_method": false, "net_moment_μB_per_formula_unit": 3.0, "band_gap_with_spin_orbit_eV": 1.14, "dimensions_of_bonding": 3, "is_polar": false, "nearest_neighbours_Å": {"P–O": 1.48, "Pu–O": 2.12, "K–O": 2.8}, "neighbours": {"K": "10 O (2 at 2.80, 4 at 2.95 and 4 at 3.35 Å)", "Pu": "6 O (2 at 2.12 and 4 at 2.16 Å) [PuO₆ octahedron]", "P": "4 O (1 at 1.48 and 3 at 1.57 Å)", "O1": "1 P at 1.57 Å and 1 Pu at 2.12 Å", "O2": "1 P at 1.48 Å and 3 K (1 at 2.80 and 2 at 3.35 Å)", "O3": "1 P at 1.57 Å, 1 Pu at 2.16 Å and 1 K at 2.95 Å"}, "shortest_distances_of_other_pairs_Å": {"K–P": 3.74}, "lowest_mixture_of_other_formulas": [{"formula": "PuO(PO4)", "space_group": "P-1", "share_of_atoms": 0.583, "formation_energy_eV_per_atom": -2.845, "structure_is_by_analogy": true}, {"formula": "KPO3", "space_group": "P2_1/c", "share_of_atoms": 0.417, "formation_energy_eV_per_atom": -2.539, "structure_is_from": "the Materials Project"}], "energy_above_that_mixture_meV_per_atom": 67}, "structure": {"cell": {"a": 8.532, "b": 5.494, "c": 8.151, "beta": 93.42}, "sites": [["K", "2a", 0, 0, 0], ["Pu", "2c", 0, 0, 0.5], ["P", "4i", 0.3667, 0, 0.7142], ["O", "4i", 0.2442, 0, 0.5629], ["O", "4i", 0.2999, 0, 0.8773], ["O", "8j", 0.0283, 0.2713, 0.3128]], "relaxed_in": "r²SCAN+U (U = 1 eV on Pu)", "before_relaxation": {"source": "a calculated one from the Alexandria database", "space_group": "C2/m", "cell": {"a": 8.831, "b": 5.545, "c": 8.346, "beta": 91.75}, "sites": [["K", "2a", 0, 0, 0], ["Pu", "2c", 0, 0, 0.5], ["P", "4i", 0.3565, 0, 0.715], ["O", "4i", 0.2299, 0, 0.5763], ["O", "4i", 0.2974, 0, 0.8806], ["O", "8j", 0.043, 0.2722, 0.3192]]}}, "notes_on_the_results": {"notes": ["Through its 6 O, Pu shares corners with 6 P. Through its 4 O, P shares corners with 3 Pu. That count leaves out K.", "The magnetic order is undecided, since the lowest states are too close to rank with confidence.", "Occupations of the f shells' natural orbitals, out of 1 for each spin, with U = 1 eV on Pu: Pu, majority 0.99 × 2, 0.98, 0.34, 0.29 × 2, 0.03 and minority 0.20, 0.18, 0.17, 0.07 × 2, 0.05, 0.00. These 5f orbitals are found without spin–orbit coupling, which would mix them, so the real states are combinations of them.", "The electrons with a U may settle in several states, and this is the lowest that a search found in this cell.", "The band gap is direct, at the zone-boundary point k = (1, 0, −0.5). Both edges of the gap belong to the majority spin. Here k is in the reciprocal axes of the conventional cell."]}, "run_times": {"relaxation_and_ground_state": ["The learned potential PET-OMat, first guess at the structure, which DFT may not use (12 atoms): 9 s on 4 vCPUs (AMD EPYC).", "r²SCAN+U single point, 12 runs: from 23 s (12 atoms, 48 k-points, light settings) to 64 s (24 atoms, 24 k-points, spin-polarised, light settings) on 4 vCPUs (Intel Xeon), summing to 8.4 min.", "r²SCAN+U single point, 7 runs (spin-polarised): from 11 s (24 atoms, 36 k-points, light settings) to 54 s (48 atoms, 15 k-points, light settings) on 16 vCPUs, summing to 3.7 min.", "r²SCAN+U search for the lowest filling of the orbitals, 2 runs (12 atoms, 18 k-points, spin-polarised, light settings): 19 to 59 s each on 4 vCPUs (Intel Xeon).", "r²SCAN+U relaxation (12 atoms, 50 k-points, spin-polarised, 9 steps): 35 s on 16 vCPUs (AMD EPYC).", "r²SCAN+U single point with band energies, 3 runs (12 atoms, 240 k-points, spin-polarised): from 12 s (bands at 26 k-points) to 21 s (bands at 102 k-points) on 16 vCPUs (AMD EPYC), summing to 49 s.", "r²SCAN+U single point with band energies (12 atoms, 36 k-points, bands at 14 k-points, spin-polarised): 50 s on 4 vCPUs (Intel Xeon).", "r²SCAN+U+SOC single point with band energies (12 atoms, 36 k-points, bands at 14 k-points): 27 s on 16 vCPUs (AMD EPYC).", "Together these used 2.2 vCPU-hours."]}}